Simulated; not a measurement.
{"formula": "CaSc2TiO6", "space_group": "R3", "property": "spin–orbit splittings at the band edges", "method": {"name": "r²SCAN with spin–orbit coupling", "program": "dft", "known_error": "In our tests on 11 semiconductors with no atom heavier than tellurium, r²SCAN's split-off energies were typically 5% under the measured ones (in Carrier and Wei, arXiv:cond-mat/0403409), while its gaps are usually too narrow, and its spin splittings have had only one test against measurement (Sakano et al., arXiv:1205.3005)."}, "notes": ["The bands, and so the gap, were made self-consistent with spin–orbit coupling, with no atom moved.", "Coordinates of k are in the reciprocal axes of the conventional cell.", "The remaining notes are on the crystal's structure and ground state.", "In a wide-gap oxide of Ti, V, Nb, Ta, Mo or W, the gap in r²SCAN is typically 0 to 15% below the measured edge of absorption, by our tests."], "structure": {"cell": {"a": 5.356, "c": 14.302}, "sites": [["Ca", "3a", 0, 0, 0], ["Sc", "3a", 0, 0, 0.2195], ["Sc", "3a", 0, 0, 0.7236], ["Ti", "3a", 0, 0, 0.5177], ["O", "9b", 0.0182, 0.3345, 0.1246], ["O", "9b", 0.0786, 0.7088, 0.2828]], "relaxed_in": "r²SCAN", "starting_structure": "a calculated one from the Alexandria database"}, "values": {"r²SCAN_gap_without_the_coupling_eV": 3.92, "r²SCAN_gap_with_the_coupling_eV": 3.91, "valence_top_at": "near k = (0.5, −0.01, 0.49)", "conduction_bottom_at": "near k = (0.22, 0.39, 0.17)", "valence_spin_splitting_meV": 0, "valence_spin_splitting_coefficient_α_eV_Å": "under 0.05", "conduction_spin_splitting_meV": 12}, "ground_state": {"method": "r²SCAN", "program": "dft", "energy_above_hull_meV_per_atom": 74, "magnetic_order": "none"}, "notes_on_the_results": {"notes": ["Without the coupling, neither edge is a threefold level that lies clear of the other bands, so no split-off energy is given.", "Spins at the valence edge: the band's two branches lie within 1 meV of each other. Near the zone-boundary point k = (0.5, 0, 0.5) they have no splitting that is linear in k, or one with a coefficient under 0.05 eV Å. The fit gives about 0.011, which is too small to be resolved here.", "Spins at the conduction edge: the band's two branches lie 12 meV apart. The edge is a valley away from the k-points at which time reversal makes them meet, so it has no linear coefficient."]}, "run_times": {"this_property": ["r²SCAN+SOC single point with band energies (10 atoms, 98 k-points, with a search for the band edges over many further k-points): 16 s on 16 vCPUs (AMD EPYC)."]}}